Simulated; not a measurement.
{"formula": "MgTi23O40", "space_group": "Cm", "property": "band gap and magnetic moments under pressure", "method": {"name": "r²SCAN+U (U = 1.4 eV on Ti), from cells of slightly less and more volume with the shape and atoms relaxed, at 0 K", "program": "dft", "known_error": "In our tests of r²SCAN on nine mostly stiff crystals without moments, the gap's dE/d ln V was on average 1.0 eV from the measured one and its dE/dP 7 meV per GPa, though a soft crystal's error per GPa can be many times that, and those tests say nothing of a magnet's slopes."}, "notes": ["The remaining notes are on the crystal's structure and ground state.", "r²SCAN+U can choose the wrong magnetic order, or give one to a crystal that really has none.", "A U can give moments to a compound with one d electron that really has none, as it does the metal SrVO₃, and VO₂, whose ions really pair."], "caution": "The crystal's structure or ground state is in some doubt; see the notes after the results.", "structure": {"cell": {"a": 10.607, "b": 19.983, "c": 7.658, "beta": 111.13}, "sites": [["Mg", "2a", -0.0085, 0, -0.0054], ["Ti", "2a", 0.0001, 0, 0.499], ["Ti", "2a", 0.5004, 0, -0.0019], ["Ti", "2a", 0.4931, 0, 0.4966], ["Ti", "4b", 0.1138, 0.2502, 0.3061], ["Ti", "4b", 0.113, 0.2503, 0.8076], ["Ti", "4b", 0.1664, 0.0934, 0.3276], ["Ti", "4b", 0.169, 0.0921, 0.8355], ["Ti", "4b", 0.1689, 0.4073, 0.3348], ["Ti", "4b", 0.1695, 0.4068, 0.8338], ["Ti", "4b", 0.442, 0.1569, 0.9697], ["Ti", "4b", 0.4419, 0.1568, 0.4697], ["Ti", "4b", 0.4456, 0.343, 0.4723], ["Ti", "4b", 0.4416, 0.3444, 0.9693], ["O", "2a", 0.0683, 0, 0.2948], ["O", "2a", 0.0657, 0, 0.7689], ["O", "2a", 0.5733, 0, 0.2877], ["O", "2a", 0.5747, 0, 0.7847], ["O", "4b", 0.0363, 0.2491, 0.5177], ["O", "4b", 0.0358, 0.2503, 0.0187], ["O", "4b", 0.1107, 0.0892, 0.0625], ["O", "4b", 0.1131, 0.0888, 0.5486], ["O", "4b", 0.116, 0.4109, 0.0503], ["O", "4b", 0.1085, 0.4098, 0.5609], ["O", "4b", 0.2683, 0.3165, 0.3852], ["O", "4b", 0.2542, 0.1812, 0.3737], ["O", "4b", 0.2537, 0.3181, 0.8731], ["O", "4b", 0.2668, 0.1848, 0.8871], ["O", "4b", 0.3421, 0.4328, 0.9177], ["O", "4b", 0.3553, 0.0683, 0.9283], ["O", "4b", 0.3422, 0.0653, 0.418], ["O", "4b", 0.3602, 0.4336, 0.4304], ["O", "4b", 0.4959, 0.3393, 0.2537], ["O", "4b", 0.5017, 0.1594, 0.2426], ["O", "4b", 0.5011, 0.3407, 0.743], ["O", "4b", 0.4936, 0.1614, 0.7531]], "relaxed_in": "r²SCAN+U (U = 1.4 eV on Ti)", "starting_structure": "a calculated one from the Materials Project"}, "values": {"gap_slope_with_pressure_meV_per_GPa": -18.0, "gap_slope_with_log_volume_eV": 3.21, "least_direct_gap_slope_with_log_volume_eV": null, "log_moment_slope_with_log_volume": 0.43, "hydrostatic_bulk_modulus_GPa": 178}, "ground_state": {"method": "r²SCAN+U", "program": "dft", "energy_above_hull_meV_per_atom": 0, "band_gap_eV": 0.82, "magnetic_order": "antiferromagnetic", "kind_of_order_is_decided_in_this_method": false}, "notes_on_the_results": {"notes": ["With 2% less and more volume (steps of 0.02 in ln V), and the shape and atoms relaxed, in the same magnetic order, the pressure changes by +3.71 and −3.42 GPa, which is a bulk modulus of 178 GPa. Each 1% of volume changes a by 0.35%, b by 0.37% and c by 0.28%, and the angles too.", "The r²SCAN+U gap changes by −64 meV when squeezed and by +64 meV when stretched, so dE/d ln V is 3.21 eV and dE/dP is −18.0 meV per GPa.", "The least direct gap is given no slope, since the cell folds the bands of a smaller one.", "The integral of the spin density's size, which is 0.22 μB per atom, changes by −0.88% when squeezed and by +0.83% when stretched, so d ln m/d ln V is 0.43.", "The remaining notes are on the crystal's structure and ground state.", "The magnetic order is undecided, since the lowest states are too close to rank with confidence.", "Against the structure on which the magnetic orders were first compared, the lowest one's relaxation shifts atoms by up to 0.12 Å."]}, "run_times": {"this_property": ["r²SCAN+U relaxation in a fixed cell, 7 runs (128 atoms, 24 k-points, spin-polarised): from 5.2 min (4 steps) to 11 min (8 steps) on 32 vCPUs (AMD EPYC), summing to 60 min.", "r²SCAN+U single point with band energies, 3 runs (128 atoms, 24 k-points, spin-polarised): from 7.2 min to 13 min (both of those: bands at 29 k-points) on 16 vCPUs, summing to 30 min.", "Together these used 40 vCPU-hours."]}}